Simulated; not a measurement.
{"formula": "Ba6SbB3S12", "space_group": "P2_1/c", "property": "a calculation that gave no result", "of": "relaxed structure and ground state", "method": {"name": "PBEsol", "program": "VASP 6.6.1", "in_general": "The crystal is relaxed with density functional theory in VASP, a plane-wave PAW code, using PBEsol, a GGA functional, with spin. DFT starts from a learned potential's guess (PET-MAD or PET-OMat) where that lies near the starting structure, and from the starting structure too where the guess goes far. A few collinear magnetic orders are tried wherever a moment survives, and the relaxation keeps the starting symmetry unless such an order lowers it. All this is at 0 K, for perfectly ordered crystals, without zero-point energy, spin–orbit coupling, a Hubbard U or long-range dispersion forces. VASP gives the energies, forces and stresses, and our own optimiser moves the atoms and the cell, with the stress corrected for the finite cutoff."}, "notes": ["Its times may leave out other runs that it had begun."], "structure": {"relaxed_in": null, "starting_structure": "a measured one from the Crystallography Open Database", "before_relaxation": {"space_group": "P2_1/c", "cell": {"a": 12.925, "b": 21.139, "c": 8.419, "beta": 101.74}, "sites": [["Ba", "4e", 0.0126, 0.159, 0.3737], ["Ba", "4e", 0.1091, 0.6313, 0.6559], ["Ba", "4e", 0.2638, 0.0829, 0.0563], ["Ba", "4e", 0.2687, 0.0124, 0.5466], ["Ba", "4e", 0.3694, 0.6373, 0.403], ["Ba", "4e", 0.4865, 0.667, 0.9672], ["Sb", "4e", 0.2602, 0.2471, 0.2368], ["B", "4e", 0.0562, 0.0051, 0.7679], ["B", "4e", 0.2359, 0.7206, 0.0245], ["B", "4e", 0.4715, 0.5309, 0.734], ["S", "4e", 0.0785, 0.0196, 0.2357], ["S", "4e", 0.0914, 0.0843, 0.7092], ["S", "4e", 0.1116, 0.2049, 0.0375], ["S", "4e", 0.1332, 0.7378, 0.3924], ["S", "4e", 0.1647, 0.5492, 0.3426], ["S", "4e", 0.2311, 0.6351, 0.0287], ["S", "4e", 0.2633, 0.1532, 0.4149], ["S", "4e", 0.3364, 0.5559, 0.7263], ["S", "4e", 0.3461, 0.7396, 0.6566], ["S", "4e", 0.4083, 0.2063, 0.1268], ["S", "4e", 0.4335, 0.4127, 0.3144], ["S", "4e", 0.4939, 0.5497, 0.2012]]}}, "notes_on_the_results": {"notes": ["It was stopped before it finished."]}, "run_times": {"this_calculation": ["The learned potential PET-MAD, first guess at the structure, which DFT may not use (88 atoms): 20 s on 4 vCPUs (AMD EPYC).", "VASP, PBEsol single point, 2 runs (88 atoms): 20 min (4 k-points, spin-polarised, light settings) and 45 min (12 k-points) on 32 vCPUs.", "The learned potential PET-OMat, finite-difference Hessian to precondition DFT's relaxation (88 atoms): 60 s on 4 vCPUs (AMD EPYC).", "VASP, PBEsol relaxation (88 atoms, 4 k-points, 6 steps): 84 min on 32 vCPUs (AMD EPYC).", "VASP, PBEsol single point with band energies, unfinished, 2 runs (88 atoms): 10 h (6 k-points) and 10 h (12 k-points) on 32 vCPUs (Intel Xeon).", "Together these used 720 vCPU-hours."]}}